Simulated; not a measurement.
{"formula": "LaMg2Pd", "space_group": "Cmcm", "property": "electron–phonon coupling and superconductivity", "method": {"name": "Harmonic phonons and their coupling to the electrons by linear response in r²SCAN, without spin–orbit coupling, and then the isotropic Eliashberg equations, with an assumed μ* of 0.13, the conventional value (arXiv:cond-mat/9604124), which we take at the phonons' root mean square energy", "program": "dft", "known_error": "In our tests on 39 superconductors it gave 0.3 to 5.5 times the measured transition temperature, and typically 1.3 times, on 20 its λ was typically 1.5 times the value inferred from experiment, and a few metals that hardly superconduct, or don't, got transitions of up to 12 K."}, "notes": ["The mesh of phonons stands for a supercell 13 Å wide. The electrons' smearing of 0.4 eV, with which the phonons were calculated, can hide a weak charge-density wave. For the sums over the Fermi surface, the phonons and their coupling were interpolated onto a much denser mesh.", "Spin fluctuations are left out, and if they are strong here they would lower the transition, or remove it.", "A transition temperature of zero means that none was found down to 0.1 K.", "Our own script gets the gap at 0 K, which is Δ and not 2Δ, from the isotropic transition by Mitrović's fit, the coherence length from that gap, and the penetration depth from λ and the plasma energy, as means over directions for a crystal without defects."], "caution": "Some of these results are doubtful; see the notes after them.", "structure": {"cell": {"a": 4.356, "b": 10.486, "c": 8.333}, "sites": [["La", "4c", 0, 0.0593, 0.25], ["Mg", "8f", 0, 0.3454, 0.0547], ["Pd", "4c", 0, 0.7777, 0.25]], "relaxed_in": "r²SCAN", "starting_structure": "a calculated one from the Materials Project"}, "values": {"electron_phonon_coupling_lambda": 0.4, "lambda_by_the_element_that_moves": {"La": 0.17, "Mg": 0.09, "Pd": 0.13}, "three_lowest_branches_share_of_lambda_percent": 29, "most_strongly_coupled_share_of_the_zone_that_gives_half_of_lambda_percent": 35, "superconducting_temperature_K": 0.19, "superconducting_temperature_at_other_mu_star_K": {"0.10": 0.45, "0.16": 0}, "superconducting_temperature_anisotropic_K": 0.24, "superconducting_temperature_by_mcmillans_formula_K": 0.22, "superconducting_temperature_by_allen_and_dynes_formula_K": 0.23, "superconducting_gap_meV": 0.029, "london_penetration_depth_nm": 73, "coherence_length_nm": 2100, "sommerfeld_coefficient_with_phonon_enhancement_mJ_per_K2_per_mol_of_formula_units": 7.6, "states_of_both_spins_at_fermi_level_per_eV_per_atom": 0.57, "plasma_energy_eV": 3.2, "root_mean_square_fermi_speed_1e6_m_per_s": 0.4, "coupling_weighted_logarithmic_mean_phonon_energy_meV": 11, "coupling_weighted_root_mean_square_phonon_energy_meV": 15, "lambda_times_mean_square_phonon_energy_meV2": 85, "phonon_energy_below_which_half_of_lambda_lies_meV": 9.9, "highest_phonon_energy_meV": 31}, "ground_state": {"method": "r²SCAN", "program": "dft", "energy_above_hull_meV_per_atom": 0, "magnetic_order": "none"}, "notes_on_the_results": {"notes": ["The density of states is averaged over much less than 0.1 eV, and a mean over that range differs from it.", "The anisotropic transition temperature is from equations that let the gap vary over the Fermi surface, and follow the density of states away from the Fermi level. At a quarter of that temperature, the middle 90% of the states at the Fermi level have gaps of 0.026 to 0.044 meV, a spread of 53% of their mean. With a transition under 1 K, that spread is unsure, and isn't among the values.", "With an eighth of the points on the mesh for the Fermi surface, λ comes out within 1%, and the transition within 0.1 K. The density of states on the mesh for the Fermi surface is 7% above the converged one, so λ is probably about as much too high. The figure that is given for the states at the Fermi level is the converged one, and not the mesh's. There were 2 runs, in which the phonons' mesh, the k-points and the Fermi surface's mesh stood for supercells of the following widths. At 13, 27 and 80 Å, the Fermi surface wasn't well resolved, and λ was 0.40. The run at 13, 27 and 107 Å gave this result. The phonons' own mesh wasn't refined. At q = (0, 0, 0.5), q = (0, 1, 0.5) and q = (0.5, 0.5, 0) in the reciprocal axes of the cell that is given, where a distortion would double the primitive cell, the phonons are merely interpolated, so an instability there could be missed."]}, "run_times": {"this_property": ["r²SCAN single point, 2 runs (8 atoms): 8 s (72 k-points) and 26 s (480 k-points) on 4 vCPUs (Intel Xeon).", "r²SCAN relaxation (8 atoms, 240 k-points, 4 steps): 8 s on 16 vCPUs (AMD EPYC).", "r²SCAN DFPT electron–phonon coupling with its ground state, Boltzmann resistivity and Eliashberg equations, 2 runs (8 atoms, 96 k-points, 12-point q-mesh): 38 min (2,592-point fine k- and q-mesh) and 42 min (6,144-point fine k- and q-mesh) on 60 vCPUs (Intel Xeon).", "Together these used 80 vCPU-hours."]}}